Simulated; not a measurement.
{"formula": "Al2SiO4(OH)2", "space_group": "Pnma", "property": "relaxed structure and ground state", "method": {"name": "r²SCAN+D3", "program": "dft", "in_general": "The crystal is relaxed with density functional theory in a plane-wave PAW code, using r²SCAN+D3, with spin. That is r²SCAN, a meta-GGA functional, with the D3(BJ) correction for dispersion forces. DFT starts from a learned potential's guess (PET-MAD or PET-OMat) where that lies near the starting structure, and from the starting structure too where the guess goes far. A few collinear magnetic orders are tried wherever a moment survives, and the relaxation keeps the starting symmetry unless such an order lowers it. All this is at 0 K, for perfectly ordered crystals, without zero-point energy, spin–orbit coupling or a Hubbard U. D3 adds an attraction between pairs of atoms, whose strength goes by their elements and their numbers of neighbours. It is used with Becke–Johnson damping and without its three-body term. D4 has one, but its pair terms differ too, since they depend on charges and have other fitted numbers. In the binding between layers, chains or molecules, that difference outweighed the triples in about half of 38 crystals that we compared. For some elements the pairs' strength can change abruptly with the number of neighbours, which put steps of up to 75 meV per atom in the energies of their measured crystals as we scaled the cells. Such steps turned up with Cr, Mn, Fe, Co, Ni, Ge, Mo, Tc, Ru, Pd, In, Sn, W, Re, Tl and Pb, though seldom with some of them.", "caveats": ["The real crystal has each H in one of two places at random. This is an ordered model of it."]}, "structure": {"cell": {"a": 8.936, "b": 8.495, "c": 4.653}, "sites": [["Al", "8d", 0.1298, 0.0806, 0.0955], ["H", "8d", 0.2219, 0.1361, 0.5544], ["Si", "4c", 0.439, 0.25, 0.8991], ["O", "4c", 0.0292, 0.25, 0.2939], ["O", "4c", 0.254, 0.25, 0.9305], ["O", "8d", 0.0075, 0.5946, 0.2138], ["O", "8d", 0.2481, 0.5632, 0.9075]], "relaxed_in": "r²SCAN+D3", "starting_structure": "a calculated one from the Open Quantum Materials Database", "before_relaxation": {"space_group": "Pnma", "cell": {"a": 8.948, "b": 8.479, "c": 4.662}, "sites": [["Al", "8d", 0.1298, 0.0802, 0.0974], ["H", "8d", 0.2211, 0.1383, 0.5615], ["Si", "4c", 0.4392, 0.25, 0.9004], ["O", "4c", 0.0276, 0.25, 0.2897], ["O", "4c", 0.2531, 0.25, 0.9283], ["O", "8d", 0.0061, 0.5933, 0.2162], ["O", "8d", 0.2482, 0.5652, 0.9115]]}}, "values": {"volume_Å3_per_atom": 8.03, "density_g_per_cm3": 3.39, "formation_energy_eV_per_atom": -2.649, "band_gap_eV": 6.42, "least_direct_gap_eV": 6.42, "magnetic_order": "none"}, "notes_on_the_results": {"notes": ["Relaxed Al₂SiO₄(OH)₂: space group Pnma, 44 atoms in the primitive cell, 8.03 Å³ per atom, 3.39 g/cm³", "Neighbours: Al has 6 O at 1.82 to 1.97 Å [AlO₆ octahedron, angles 84 to 100°]. H has 1 O at 0.96 Å, and faces 1 O at 2.02 Å (O–H···O 152°). Si has 4 O (1 at 1.64, 2 at 1.65 and 1 at 1.66 Å) [SiO₄ tetrahedron, angles 106 to 114°]. O1, O2 and O3 have 1 Si at 1.64 to 1.66 Å and 2 Al at 1.89 to 1.97 Å. O4 has 1 H at 0.96 Å and 2 Al at 1.82 and 1.84 Å (Al–O–Al 141°). The shortest Al–Al distance is 2.84 Å and Al–Si 3.20 Å.", "Formation energy: −2.649 eV per atom, from fcc Al (space group Fm-3m), H₂ molecules, Si (space group Fd-3m) and O₂ molecules.", "Magnetism: no moments survive from a start with parallel spins.", "Band gap (r²SCAN+D3): 6.42 eV, direct, at Γ."]}, "run_times": {"this_calculation": ["The learned potential PET-MAD, first guess at the structure, which DFT may not use (44 atoms): 22 s on 4 vCPUs (AMD EPYC).", "r²SCAN+D3 single point (44 atoms, 24 k-points, spin-polarised): 14 s on 4 vCPUs (AMD EPYC).", "r²SCAN+D3 single point (44 atoms, 108 k-points): 7 s on 16 vCPUs (AMD EPYC).", "r²SCAN+D3 relaxation (44 atoms, 24 k-points, 6 steps): 9 s on 16 vCPUs (Intel Xeon).", "r²SCAN+D3 single point with band energies, 2 runs (44 atoms, 45 k-points): 7 s (bands at 10 k-points) and 8 s (bands at 52 k-points) on 16 vCPUs (AMD EPYC).", "s-dftd3, D3 dispersion energies at several volumes (44 atoms): 2 s on 4 vCPUs (AMD EPYC).", "Together these used 11 vCPU-minutes."]}}